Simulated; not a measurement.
{"formula": "PtSnSe", "space_group": "Pca2_1", "property": "lattice thermal conductivity", "of": {"temperature_K": 600}, "method": {"name": "the phonons' Boltzmann equation with three-phonon, four-phonon and isotope scattering, and wave-like tunnelling between branches, on forces from r²SCAN", "program": "The DFT code, phono3py 4.13 and FourPhonon 1.3, with our own scripts for the force constants", "known_error": "In our test of r²SCAN near 300 K on 44 crystals that are bonded in three dimensions, it lay typically 13% above single crystals' measured values and 50% above polycrystals', and one in ten was off by a factor of 2."}, "notes": ["The crystal is taken as perfectly ordered, and any mixing of its elements on one kind of site, as in a solid solution, would usually lower the conductivity, and greatly if their masses differ widely.", "The conductivity is a mean over directions, for the perfect lattice as it is at 0 K, whether or not that survives to this temperature.", "The force constants were fitted to the forces in 118 randomly displaced supercells, with Born charges found by perturbation theory with r²SCAN.", "The strongest bonds set the cubic forces' share, which says little of a loosely held atom.", "The carriers' medians are weighted by the heat that each mode carries, and that of the free path needn't be the product of the other two. These medians follow whichever modes still carry the heat, so more scattering can raise them.", "Branches are counted from the lowest at each wavevector.", "The phonons' mesh has 729 wavevectors, and a listed mode's share of the heat is that of all its equivalent wavevectors together. The modes nearest Γ also stand for the longer waves that the mesh misses, so their shares, and those of the lowest frequencies, depend on the mesh.", "Tunnelling between branches is in the conductivity, and is left out of the shares of the heat and of the medians.", "Wavevectors q are in the reciprocal axes of the conventional cell.", "The values leave out spin–orbit coupling."], "caution": "The crystal's structure or ground state is in some doubt; see the notes after the results.", "structure": {"cell": {"a": 6.319, "b": 6.335, "c": 6.297}, "sites": [["Pt", "4a", 0.0009, 0.2457, 0], ["Sn", "4a", 0.1207, 0.6276, 0.1201], ["Se", "4a", 0.1223, 0.1286, 0.3783]], "relaxed_in": "r²SCAN", "starting_structure": "a calculated one from the Materials Cloud three-dimensional crystals database, as copied in the data set Massive Atomic Diversity"}, "values": {"conductivity_W_per_m_K": 4.7, "conductivity_by_axis_W_per_m_K": {"a": 4.8, "b": 4.1, "c": 5.3}, "isotopically_pure_conductivity_W_per_m_K": 4.8, "conductivity_in_100_nm_grains_W_per_m_K": 3.0, "conductivity_by_axis_within_one_100_nm_grain_W_per_m_K": {"a": 3.1, "b": 2.6, "c": 3.4}, "frequency_below_which_heat_is_carried_in_100_nm_grains_cm-1": {"50%": 56, "90%": 101}, "percent_of_heat_by_the_lowest_three_branches_in_100_nm_grains": 76, "lattice_thermal_diffusivity_mm2_per_s": 2.4, "isochoric_heat_capacity_MJ_per_m3_K": 1.95, "heat_carriers": {"median_free_path_nm": 55, "median_speed_km_per_s": 2.2, "median_lifetime_ps": 23, "percent_of_heat_capacity_that_carries_half_the_heat": 1.2}, "frequency_below_which_heat_is_carried_cm-1": {"50%": 46, "90%": 86}, "percent_of_heat_by_frequency_cm-1": {"0 to 40": 37, "40 to 60": 34, "60 to 80": 17, "80 to 100": 5, "100 to 120": 2, "over 120": 4}, "percent_of_heat_by_branch": {"1": 27, "2": 28, "3": 29, "4": 4, "5": 2, "6": 1, "7 to 36": 9}, "modes_that_carry_the_most_heat": [{"branch": 3, "at": "q = (1/9, 1/9, 1/9)", "equivalent_wavevectors": 8, "frequency_cm-1": 42, "speed_km_per_s": 4.0, "lifetime_ps": 35, "percent_of_heat": 3.1}, {"branch": 3, "at": "q = (0, 0, 1/9)", "equivalent_wavevectors": 2, "frequency_cm-1": 27, "speed_km_per_s": 4.5, "lifetime_ps": 63, "percent_of_heat": 2.4}, {"branch": 3, "at": "q = (0, 1/9, 1/9)", "equivalent_wavevectors": 4, "frequency_cm-1": 35, "speed_km_per_s": 4.1, "lifetime_ps": 42, "percent_of_heat": 2.2}, {"branch": 3, "at": "q = (1/9, 0, 1/9)", "equivalent_wavevectors": 4, "frequency_cm-1": 36, "speed_km_per_s": 4.2, "lifetime_ps": 40, "percent_of_heat": 2.1}, {"branch": 3, "at": "q = (1/9, 0, 0)", "equivalent_wavevectors": 2, "frequency_cm-1": 27, "speed_km_per_s": 4.5, "lifetime_ps": 55, "percent_of_heat": 2.0}, {"branch": 3, "at": "q = (1/9, 1/9, 0)", "equivalent_wavevectors": 4, "frequency_cm-1": 36, "speed_km_per_s": 4.1, "lifetime_ps": 38, "percent_of_heat": 2.0}, {"branch": 3, "at": "q = (0, 1/9, 0)", "equivalent_wavevectors": 2, "frequency_cm-1": 27, "speed_km_per_s": 4.5, "lifetime_ps": 49, "percent_of_heat": 1.8}, {"branch": 2, "at": "q = (1/9, 1/9, 1/9)", "equivalent_wavevectors": 8, "frequency_cm-1": 26, "speed_km_per_s": 2.5, "lifetime_ps": 42, "percent_of_heat": 1.5}], "heat_capacity_weighted_anharmonic_linewidth_percent_of_frequency": 1.0, "cubic_forces_at_classical_thermal_displacements_percent_of_harmonic": 21, "four_phonon_percent_of_heat_carrying_phonons_scattering": 6, "tunnelling_percent_of_conductivity": 2}, "ground_state": {"method": "r²SCAN", "program": "dft", "energy_above_hull_meV_per_atom": 0, "magnetic_order": "none"}, "notes_on_the_results": {"notes": ["The conductivity would be 6% higher without four-phonon scattering, and 1% lower in the relaxation-time approximation.", "Our own correction for the longest sound waves, which phono3py's mesh samples poorly, gives 11% of the conductivity.", "The grains' walls are taken to scatter every phonon. The conductivity in grains includes 0.11 W/(m K) of tunnelling, which was calculated again with the walls' scattering added to the modes' widths. The values by axis within one grain include tunnelling.", "By the fitted force constants, the lowest optical mode at Γ is 81 cm⁻¹, moving the atoms mostly along c, with 50% of its kinetic energy on Pt, 38% on Sn and 12% on Se; and the lowest mode of the waves that double the cell, at q = (0, 1/2, 0), is 50 cm⁻¹, moving the atoms mostly along a, with 48% of its kinetic energy on Pt and 43% on Sn. A mode can be low because its atoms are heavy, so these shares needn't show which atom is held most loosely.", "A separate calculation of its harmonic spectrum, by frozen waves, found no imaginary mode at its own wavevectors.", "The remaining notes are on the crystal's structure and ground state.", "In r²SCAN, a gap as narrow as this crystal's is often half the real one, or less."]}, "run_times": {"this_property": ["Drawing of randomly displaced supercells: 2 s on 4 vCPUs (AMD EPYC).", "r²SCAN single point, 104 runs: from 12 s (60 atoms, 4 k-points) to 77 s (60 atoms, 18 k-points) on 16 vCPUs, summing to 39 min.", "r²SCAN single point, 18 runs (36 atoms): from 21 s (2×2×2 k-mesh) to 36 s (9 k-points) on 4 vCPUs (AMD EPYC), summing to 9.3 min.", "r²SCAN DFPT permittivity and Born charges with their ground state (12 atoms, 150 k-points, 576-point k-mesh for the density and further k-points of its own for the field's response): 4.1 min on 16 vCPUs (AMD EPYC).", "phono3py and FourPhonon, phonon Boltzmann transport with three-phonon scattering and randomly sampled four-phonon processes, after a fit of force constants to given forces (12 atoms, 729 three-phonon q-points): 4.1 min on 16 vCPUs (AMD EPYC).", "Together these used 13 vCPU-hours."]}}